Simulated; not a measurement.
{"formula": "Y6C2Se3S", "space_group": "C2/m", "property": "electric field gradients and quadrupole couplings", "method": {"name": "r²SCAN", "program": "dft", "known_error": "In our tests on 74 crystals, 83 quadrupole couplings of various elements lay typically 10% from the measured ones, and within 25% four times in five, though small ones can be far off."}, "notes": ["The gradients are for atoms at rest. Vzz is the tensor's principal value of largest size. A coupling is the size of eQVzz/h, for the isotope's tabulated quadrupole moment Q (Stone, IAEA, INDC(NDS)-0833, 2021). A site's number counts its element's sites in the structure's order."], "caution": "Some of these results are doubtful; see the notes after them.", "structure": {"cell": {"a": 17.145, "b": 3.824, "c": 7.964, "beta": 105.11}, "sites": [["Y", "4i", 0.1696, 0, 0.6243], ["Y", "4i", 0.1776, 0, 0.0579], ["Y", "4i", 0.4803, 0, 0.2461], ["C", "4i", 0.332, 0, 0.1669], ["Se", "2a", 0, 0, 0], ["Se", "4i", 0.339, 0, 0.6663], ["S", "2c", 0, 0, 0.5]], "relaxed_in": "r²SCAN", "starting_structure": "a calculated one from the Alexandria database"}, "values": {"sites": {"Y1": {"Vzz_1e21_V_per_m2": 4.81, "asymmetry": 0.29}, "Y2": {"Vzz_1e21_V_per_m2": 2.07, "asymmetry": 0.65}, "Y3": {"Vzz_1e21_V_per_m2": -4.97, "asymmetry": 0.09}, "C": {"Vzz_1e21_V_per_m2": -0.24, "asymmetry": 0.77}, "Se1": {"Vzz_1e21_V_per_m2": 3.71, "asymmetry": 0.11}, "Se2": {"Vzz_1e21_V_per_m2": 3.31, "asymmetry": 0.19}, "S": {"Vzz_1e21_V_per_m2": 1.02, "asymmetry": 0.58, "Vzz_axis": "at 53° to its shortest bond (to Y)", "isotope": "33S", "quadrupole_coupling_size_MHz": 1.71, "highest_NQR_line_MHz": 0.901}}}, "ground_state": {"method": "r²SCAN", "program": "dft", "energy_above_hull_meV_per_atom": 0, "magnetic_order": "none"}, "notes_on_the_results": {"notes": ["By Löwdin's projections, S's p orbital along the axis of Vzz holds 1.56 electrons, and the two across it 1.60 each on average. These counts move charge from anions to cations, so they compare only between sites with like neighbours, and to about 0.03 electron. In our tests an imbalance of under 0.2 electron followed the gradient poorly.", "At Y1, Y2, Y3, C, Se1 and Se2, a coarser mesh of k-points may change the gradient by up to a quarter, or by 0.04 × 10²¹ V/m² where it is small."]}, "run_times": {"this_property": ["r²SCAN single point with electric field gradients, 2 runs (12 atoms): 11 s (405 k-points) and 28 s (864 k-points) on 16 vCPUs (AMD EPYC).", "r²SCAN single point (12 atoms, 405 k-points): 18 s on 16 vCPUs (AMD EPYC).", "Together these used 15 vCPU-minutes."]}}